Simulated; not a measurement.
{"formula": "Ba2Ag2AsP", "space_group": "P-6m2", "property": "Pockels effect", "method": {"name": "r²SCAN perturbation theory for χ⁽²⁾, the Raman tensors and the Born charges, and r²SCAN+rVV10 finite displacements for the vibrations at Γ, in a clamped cell at 0 K and at low optical frequency", "program": "The DFT code, with our own scripts for combining those by Veithen, Gonze and Ghosez's formula", "known_error": "The error of these figures isn't known, since our tests against measurement counted no such run."}, "caution": "Some of these results are doubtful; see the notes after them.", "structure": {"cell": {"a": 4.548, "c": 8.881}, "sites": [["Ba", "2g", 0, 0, 0.2468], ["Ag", "1c", "1/3", "2/3", 0], ["Ag", "1f", "2/3", "1/3", 0.5], ["As", "1d", "1/3", "2/3", 0.5], ["P", "1e", "2/3", "1/3", 0]], "relaxed_in": "r²SCAN+rVV10", "starting_structure": "a calculated one from the Open Quantum Materials Database"}, "values": {"largest_r_pm_per_V": null, "largest_n3r_pm_per_V": null, "largest_n3r_over_the_permittivity_along_the_field_pm_per_V": null}, "ground_state": {"method": "r²SCAN+rVV10", "program": "dft", "energy_above_hull_meV_per_atom": 4, "magnetic_order": "none"}, "notes_on_the_results": {"notes": ["This run failed a check, so its figures are only in these notes, as calculated, and aren't given as values. In r²SCAN+rVV10 the least direct gap is only 0.58 eV, under our limit of 0.7 eV, below which a response of third order depends strongly on the gap, and may not be converged.", "The electrons' response keeps r²SCAN's own gap, which is about 0.6 eV on its k-mesh, though a mesh can miss the band edges. The cell is clamped, as above its acoustic resonances, so the part that a piezoelectric strain adds is left out.", "r in pm/V, with its electrons' and its ions' parts in brackets, and x along a and z along c: r₂₂ = −1.46 (−1.31, −0.14), and symmetry gives the rest.", "The largest coefficient for any polarisation of the light and direction of the field is 1.46 pm/V, for light polarised along a and a field at θ = 90° from z and φ = 90° from x. The clamped permittivity along that field is 21.3.", "Of that coefficient, taken as positive, the electrons give +1.31 pm/V and the ions +0.14. The ions' largest parts come from the vibrations at 175 cm⁻¹ (+1.03 pm/V, with its kinetic energy 65% on As and 33% on Ag) and 203 cm⁻¹ (−0.83 pm/V, with 87% on P and 11% on Ag).", "The electrons' refractive index n at low frequency is 3.652 for light polarised across c and 2.836 along it. A field E changes the refractive index n by −n³rE/2.", "The product n³r reaches 70.9 pm/V, for about the same light and field as r.", "The ratio of n³r to the clamped permittivity along the field reaches 3.33 pm/V, for about the same light and field as r.", "The remaining notes are on the crystal's structure and ground state.", "In r²SCAN+rVV10, a gap as narrow as this crystal's is often half the real one, or less."]}, "run_times": {"this_property": ["r²SCAN DFPT Raman tensors and χ⁽²⁾ with their ground state (6 atoms, 75 k-points, 405-point k-mesh for the density and further k-points of its own for the field's response): 6.6 min on 16 vCPUs (AMD EPYC).", "r²SCAN+rVV10 finite-difference Γ-point phonons with their ground state (6 atoms, 320 k-points): 46 s on 16 vCPUs (AMD EPYC).", "r²SCAN DFPT permittivity and Born charges with their ground state (6 atoms, 320 k-points, further k-points of its own for the field's response): 43 s on 16 vCPUs (AMD EPYC).", "Together these used 2.2 vCPU-hours."]}}